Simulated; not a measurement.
{"formula": "SmNiZn", "space_group": "P-62m", "property": "optical response and colour of a metal", "method": {"name": "r²SCAN", "program": "our DFT code", "known_error": "In our tests on 21 metals, its reflectance near 633 nm missed the measured one by 4 percentage points in the median, but by 19 to 28 in copper, TiN and AuAl₂, and in an earlier test by 38 in VN."}, "notes": ["The spectrum is that of independent particles, without local fields or spin–orbit coupling. The free electrons' damping isn't calculated, but taken as 0.1 eV. The transitions between bands are smeared by 0.1 eV, and their lifetimes, which would smooth peaks and dips, are left out.", "A reflectance is a flat surface's at normal incidence, and the colour is that of its mirror reflection in daylight. They and ε are means over polarisations. The film is free-standing and has that mean ε, and the sunlight is AM1.5G. The sphere is far smaller than the wavelength, and a value for a range is a mean over photon energy. The dip is the lowest clear local minimum from 390 to 750 nm, and its place is only rough.", "The 4f electrons of Sm are held in the core, so every transition from or to them is missing.", "The lowest plasmon is taken as the first energy at which ε₁ rises through zero with an ε₂ under 2, or under 5 if that zero is sharp. The strongest peak of energy loss can lie far higher. Over 8 eV ε₁ often grazes zero, so the plasmon can be many eV wide, and another zero could have counted. Its energy hasn't been tested against measurement.", "The remaining notes are on the crystal's structure and ground state.", "Sm is calculated as trivalent, with its 4f electrons held in the core, so their moment and levels are left out. Its PAW file is pslibrary's, regenerated with an added f projector that was set by agreement with VASP."], "structure": {"cell": {"a": 7.077, "c": 3.785}, "sites": [["Sm", "3f", 0.4134, 0, 0], ["Ni", "1a", 0, 0, 0], ["Ni", "2d", "1/3", "2/3", 0.5], ["Zn", "3g", 0.7655, 0, 0.5]], "relaxed_in": "r²SCAN", "starting_structure": "a calculated one from the Materials Project"}, "values": {"unscreened_plasma_energy_of_free_electrons_eV": 3.74, "least_unscreened_plasma_energy_over_polarisations_eV": 3.22, "polarisation_of_plasmon_and_onset": "along c", "lowest_plasmon_eV": 13.32, "interband_onset_eV": null, "reflectance_percent": {"450 nm": 58, "550 nm": 56, "633 nm": 56, "650 nm": 56}, "permittivity_at_633_nm": {"ε1": -3.0, "ε2": 19}, "dip_in_reflectance": {"wavelength_nm": 580, "reflectance_percent": 54}, "interband_ε2": {"0.5 eV": 99, "0.75 eV": 59, "1 eV": 40, "1.25 eV": 30, "1.5 eV": 21, "2 eV": 18, "3 eV": 13, "5 eV": 6.6}, "plasmonic_quality_−ε1/ε2_at_633_nm": 0.16, "colour_CIELAB": {"L*": 80, "a*": -2, "b*": -1, "C*": 2}, "sunlight_absorbed_by_an_opaque_piece_percent": 36, "daylight_through_a_10_nm_film_percent": 22, "width_of_hyperbolic_range_eV": 0.0, "absorption_of_a_small_sphere_in_water_um2_per_um3": {"400 to 700 nm": 16, "700 to 1350 nm": 5.3}, "mean_interband_ε2_from_800_to_2500_nm": 45}, "ground_state": {"method": "r²SCAN", "program": "our DFT code", "energy_above_hull_meV_per_atom": 1, "magnetic_order_without_4f_moments": "none"}, "notes_on_the_results": {"notes": ["The free electrons' plasma energy is 3.74 eV (3.2 across c and 4.6 along c). The plasmon is given for light polarised along c, where the crystal conducts best. With the transitions between bands, the lowest plasmon lies at 13.32 eV, where that polarisation's ε₁ rises through zero and ε₂, with the free electrons' part, is 0.78.", "For light polarised along c, the ε₂ of the transitions between bands is already over 1 at 0.3 eV, the lowest energy that is looked at, so no onset is given. A clear window, in which it stays under 1 just above the plasmon, is looked for only where the plasmon lies under 5 eV.", "At 633 nm, depending on the polarisation, it reflects 54% across c and 59% along c, a contrast of 5 points.", "The absorption of a small sphere of it in water has no strong, clear peak between 0.5 and 5 eV, but rises to 80 μm² per μm³ by 5 eV. The sphere's plasmon needs ε₁ near −3.5 and a small ε₂."]}, "run_times": {"this_property": ["Our DFT code, r²SCAN single point with independent-particle optics (9 atoms, 432 k-points, 143 bands, k·p interpolation between the k-points): 2.3 min on 4 vCPUs (Intel Xeon)."]}}